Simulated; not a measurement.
{"solid": "Ru4Al13", "about": "A crystal that was tested as a rival to conductors in their atomic layer deposition. It may be unstable, or no solid at these temperatures. It was relaxed from a database's structure, with no shaking. At least one start is another compound's, with an element replaced. No other forms were searched, so this needn't be the lowest or the usual one.", "method": "Plane-wave PAW DFT, with no Hubbard U or spin–orbit coupling. rev-vdW-DF2 made the structures, and the other functionals are single points on those. Each energy had a search for lower electronic states, and is extrapolated to no smearing. optB88-vdW is close kin to rev-vdW-DF2, so their agreement shows little, and RPBE has no dispersion, which leaves layered and molecular crystals strained or unbound. Every functional's thermal terms come from rev-vdW-DF2's harmonic phonons (by phonopy), at a fixed volume, with no electronic, magnetic or configurational entropy. Melting, sublimation and other changes of phase are ignored.", "lab_check": "Against 26 measured enthalpies of formation of silicides and aluminides, the mean absolute error was 0.032 eV an atom (5.9% of the mean size) in rev-vdW-DF2, 0.046 (8.6%) in r²SCAN+rVV10, 0.049 (9.1%) in optB88-vdW and 0.026 (4.8%) in RPBE. In rev-vdW-DF2, 226 differences between them of over 0.1 eV an atom (0.29 on average) were 15% off, and 100% had the right sign. So rev-vdW-DF2 met our pass mark (0.07 eV an atom and 15%, with differences under 50% off and 85% right in sign). Other solids weren't checked.", "formation_in_eV_an_atom": {"from": "solid Ru and solid Al", "static_energy": {"rev-vdW-DF2": -0.506, "r²SCAN+rVV10": -0.557, "optB88-vdW": -0.533, "RPBE": -0.506}, "agreement_on_that": "The methods agree on the sign, and range over 0.05 eV an atom, or 10% of their mean.", "enthalpy_at_298_K": {"rev-vdW-DF2": -0.503, "r²SCAN+rVV10": -0.553, "optB88-vdW": -0.53, "RPBE": -0.502}, "free_energy_at_200_°C": {"rev-vdW-DF2": -0.488, "r²SCAN+rVV10": -0.539, "optB88-vdW": -0.515, "RPBE": -0.488}, "free_energy_at_300_°C": {"rev-vdW-DF2": -0.485, "r²SCAN+rVV10": -0.536, "optB88-vdW": -0.512, "RPBE": -0.485}, "free_energy_at_400_°C": {"rev-vdW-DF2": -0.482, "r²SCAN+rVV10": -0.533, "optB88-vdW": -0.509, "RPBE": -0.482}}, "in_rev-vdW-DF2": {"space_group": "C2/m (12)", "volume_in_Å³_an_atom": 15.33, "shortest_distances_in_Å": {"Al–Al": 2.603, "Al–Ru": 2.46, "Ru–Ru": 3.193}, "structure": {"cell": {"a_Å": 4.188, "b_Å": 7.853, "c_Å": 9.066, "alpha": 115.303, "beta": 103.354, "gamma": 90.0}, "fractional_positions": "Al 0.1299 0.1593 0.2597; Al 0.2045 0.9184 0.4091; Al 0.4128 0.2040 0.8257; Al 0.4106 0.6338 0.8212; Al 0.8701 0.8407 0.7403; Al 0.2592 0.6199 0.5184; Al 0.9152 0.4336 0.8304; Al 0.5894 0.3662 0.1788; Al 0.5000 0.0000 0.0000; Al 0.5872 0.7960 0.1743; Al 0.7408 0.3801 0.4816; Al 0.7955 0.0816 0.5909; Al 0.0848 0.5664 0.1696; Ru 0.9904 0.1929 0.9808; Ru 0.7051 0.7089 0.4103; Ru 0.0096 0.8071 0.0192; Ru 0.2949 0.2911 0.5897"}, "phonons": {"atoms_in_the_supercell": 34, "highest_in_cm⁻¹_with_no_LO–TO_splitting": 446, "zero_point_energy_in_eV_an_atom": 0.045, "entropy_at_298_K_in_J/K_a_mole_of_formula_units": 427.8}}, "run_times": ["rev-vdW-DF2 relaxation of a crystal (17 atoms): 28 s on 16 vCPUs (AMD EPYC).", "rev-vdW-DF2 single point, with a search for lower electronic states (17 atoms): 33 s on 16 vCPUs (AMD EPYC).", "r²SCAN+rVV10 single point, with a search for lower electronic states (17 atoms): 52 s on 16 vCPUs (AMD EPYC).", "optB88-vdW single point, with a search for lower electronic states (17 atoms): 41 s on 16 vCPUs (AMD EPYC).", "RPBE single point, with a search for lower electronic states (17 atoms): 30 s on 16 vCPUs (AMD EPYC).", "rev-vdW-DF2 forces for phonopy's finite displacements, in the DFT code (34 atoms): 164 s on 16 vCPUs (AMD EPYC)."]}